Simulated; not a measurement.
{"formula": "CrFeRu2", "space_group": "P4/mmm", "property": "magnetic ground state among collinear orders", "method": {"name": "r²SCAN", "program": "dft", "known_error": "On metals of V to Ni other than oxides and halides in our tests, it told rightly whether a magnet has a net moment or is an antiferromagnet in 82 of 96, made strong magnets' net moments 14% too large on average, and gave moments to 13 of 22 that have no magnetic order. Its competing phases and elements may have used any of our builds. Put on one zero, their energies agreed within 0.13 meV per atom in nine of ten, but about one magnetic run in fifty ended in another state."}, "notes": ["The moments are spins alone, and a site's is that within a sphere whose radius is about 0.4 of its atom's shortest bond.", "Moments that are too large can reverse the polarisation's sign, as they do in iron.", "r²SCAN puts the magnetic metals Cr, Fe and Co too low in energy beside many of their compounds, so one that has been made can seem unstable, most of all where that element is among its competing phases.", "In our tests r²SCAN made most magnetic metals' net moments too large, a few by over half. A weak moment can be several times too large, and even a large one may not be real."], "caution": "Some of these results are doubtful; see the notes after them.", "values": {"magnetic_order": "ferrimagnetic", "kind_of_order_is_decided_in_this_method": true, "net_moment_μB_per_formula_unit": 0.73, "magnetisation_T": 0.16, "site_moments_μB": {"Cr": -2.62, "Fe": 2.76, "Ru": 0.42}, "spin_polarisation_at_fermi_level_percent": -9, "list_of_orders": [{"order": "the ground state's order (spins opposed in all of the Cr–Fe pairs at 2.67 Å, none of the Cr–Cr pairs at 3.64 Å and none of the Fe–Fe pairs at 3.64 Å)", "energy_meV_per_magnetic_atom": 0}, {"order": "spins opposed in all of the Cr–Fe pairs at 2.67 Å, all of the Cr–Cr pairs at 3.64 Å and all of the Fe–Fe pairs at 3.64 Å", "energy_meV_per_magnetic_atom": 158}, {"order": "spins opposed in half of the Cr–Fe pairs at 2.67 Å, none of the Cr–Cr pairs at 3.64 Å and none of the Fe–Fe pairs at 3.64 Å", "energy_meV_per_magnetic_atom": 169}]}, "structure": {"cell": {"a": 3.783, "c": 3.64}, "sites": [["Cr", "1a", 0, 0, 0], ["Fe", "1c", 0.5, 0.5, 0], ["Ru", "2e", 0, 0.5, 0.5]], "relaxed_in": "r²SCAN", "starting_structure": "a calculated one from the Alexandria database"}, "ground_state": {"method": "r²SCAN", "program": "dft", "energy_above_hull_meV_per_atom": 99}, "notes_on_the_results": {"notes": ["By their coarse meshes of k-points, the list's energies can be several meV off.", "The polarisation is averaged over about 0.1 eV, and is negative since it favours the minority spin.", "Spins are opposed in all of the Cr–Fe pairs at 2.67 Å and in none of the Cr–Cr pairs at 3.64 Å.", "This is the lowest state found from 13 collinear starts. The list's distances and energies, per Cr or Fe atom, are from rougher runs with fewer k-points, on the structure relaxed from parallel spins. Some spins of a parallel start turned over by themselves, so there is no relaxed parallel state to compare with. The list leaves out further states, from +172 up."]}}